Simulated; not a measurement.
{"formula": "La2Pt3Zn4Ga", "space_group": "P-4m2", "property": "plasma frequency and Fermi velocity", "method": {"name": "r²SCAN", "program": "The DFT code and BoltzTraP2 26.3.1", "known_error": "In our tests on 28 metals, its plasma frequencies missed the measured ones by 13% in the median and were mostly too high, most of all in the magnets Fe and FeSn, at 1.7 and 2.6 times the measured."}, "notes": ["BoltzTraP2 interpolated the bands from 270 irreducible k-points. The sums over the Fermi surface are at 300 K, without spin–orbit coupling. The plasma frequency is Drude's, unscreened. All electrons are taken to have one mean free path λ, which isn't calculated. Correlations that make electrons heavier are left out."], "structure": {"cell": {"a": 4.168, "c": 11.114}, "sites": [["La", "2g", 0, 0.5, 0.2507], ["Pt", "1a", 0, 0, 0], ["Pt", "2g", 0, 0.5, 0.6373], ["Zn", "1c", 0.5, 0.5, 0.5], ["Zn", "1d", 0, 0, 0.5], ["Zn", "2g", 0, 0.5, 0.8673], ["Ga", "1b", 0.5, 0.5, 0]], "relaxed_in": "r²SCAN", "starting_structure": "a calculated one from the Alexandria database"}, "values": {"plasma_frequency_eV": 4.39, "rms_fermi_velocity_1e5_m_per_s": 5.43, "resistivity_times_mean_free_path_1e-16_ohm_m2": 14.6, "lowest_plasma_frequency_eV": 2.8, "highest_plasma_frequency_eV": 5.0, "resistivity_times_mean_free_path_along_best_axis_1e-16_ohm_m2": 11.2, "resistivity_times_mean_free_path_along_worst_axis_1e-16_ohm_m2": 36.3}, "ground_state": {"method": "r²SCAN", "program": "dft", "energy_above_hull_meV_per_atom": 58, "magnetic_order": "none"}, "notes_on_the_results": {"notes": ["The plasma frequency is 5.00 eV in the ab plane and 2.80 along c, with a root mean square of 4.39. On their own k-mesh, these sums have 0.48 states per eV and atom at the Fermi level.", "The resistivity times λ is 11.2 × 10⁻¹⁶ Ω m² in the ab plane and 36.3 along c, with a harmonic mean of 14.6."]}, "run_times": {"this_property": ["r²SCAN single point with band energies (10 atoms, 256 k-points, bands at 50 k-points): 41 s on 4 vCPUs (Intel Xeon).", "r²SCAN single point with band energies, 4 runs (10 atoms, 256 k-points): from 16 s (bands at 115 k-points) to 52 s (bands at 320 k-points) on 16 vCPUs (Intel Xeon), summing to 2.3 min.", "BoltzTraP2, band interpolation and Boltzmann transport, 3 runs (10 atoms, 8 bands): from 4 s (50 irreducible k-points) to 8 s (270 irreducible k-points) on 4 vCPUs (AMD EPYC), summing to 16 s.", "Together these used 40 vCPU-minutes."]}}